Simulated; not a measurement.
{"formula": "K2MgZn2Se4", "space_group": "C2/m", "property": "effective masses", "method": {"name": "r²SCAN+rVV10 without spin–orbit coupling or phonons, as the bare bands' conductivity masses, averaged over each edge's carriers at 300 K", "program": "The DFT code and BoltzTraP2 26.3.1", "known_error": "In our tests against HSE06 with spin–orbit coupling, r²SCAN's mean masses were 8% off for the electrons of 12 semiconductors and 13% off for the holes of nine, which were mostly too light."}, "notes": ["A carrier's mass is the harmonic mean over directions.", "The distance to the next band is the least at one k-point, among the states within 0.1 eV of the edge.", "Coordinates of k are in the reciprocal axes of the conventional cell.", "The remaining notes are on the crystal's structure and ground state.", "The gap in r²SCAN+rVV10 is typically 20 to 30% too narrow, by our tests."], "caution": "Some of these results are doubtful; see the notes after them.", "values": {"electron_mass_mₑ": 0.24, "electron_masses_by_direction_mₑ": {"along b": 0.21, "at 7° from a": 0.24, "at 7° from the normal to the ab plane": 0.27}, "electron_density_of_states_mass_mₑ": 0.23, "effective_density_of_conduction_states_at_300_K_per_cm3": 2.8e+18, "conduction_bottom_at": "Γ", "distance_to_the_next_conduction_band_eV": 0.61, "hole_mass_mₑ": 1.1, "hole_masses_by_direction_mₑ": {"at 2° from c": 0.39, "along b": 7.2, "at 2° from the normal to the bc plane": 12}, "hole_density_of_states_mass_mₑ": 4.0, "effective_density_of_valence_states_at_300_K_per_cm3": 2e+20, "valence_top_at": "zone-boundary point k = (0.5, 0.5, 0)", "distance_to_the_next_valence_band_eV": 0.06}, "structure": {"cell": {"a": 15.407, "b": 3.964, "c": 7.649, "beta": 108.75}, "sites": [["K", "4i", 0.1236, 0, 0.5439], ["Mg", "2a", 0, 0, 0], ["Zn", "4i", 0.3283, 0, 0.019], ["Se", "4i", 0.2082, 0, 0.1869], ["Se", "4i", 0.4816, 0, 0.2268]], "relaxed_in": "r²SCAN+rVV10", "starting_structure": "a calculated one from the Alexandria database"}, "ground_state": {"method": "r²SCAN+rVV10", "program": "dft", "energy_above_hull_meV_per_atom": 0, "magnetic_order": "none"}, "notes_on_the_results": {"notes": ["With spin–orbit coupling the valence top is at Γ, so the holes' masses may differ from these."]}, "run_times": {"this_property": ["r²SCAN+rVV10 single point with band energies, 5 runs (9 atoms, 48 k-points): from 8 s (bands at 80 k-points) to 21 s (bands at 262 k-points) on 16 vCPUs, summing to 72 s.", "BoltzTraP2, band interpolation and Boltzmann transport (9 atoms, 5 bands, 604 irreducible k-points): 5 s on 4 vCPUs (AMD EPYC).", "Together these used 20 vCPU-minutes."]}}